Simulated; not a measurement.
{"formula": "Rb2Ni3PdF12", "space_group": "R-3m", "property": "relaxed structure and formation energy", "method": {"name": "r²SCAN+U (U = 2.4 eV on Ni)", "program": "dft", "known_error": "On oxides and halides with a U in our tests, it missed measured formation enthalpies by 0.03 eV per atom and volumes by 1% on average. Its competing phases and elements may have used any of our builds. Put on one zero, their energies agreed within 0.13 meV per atom in nine of ten, but about one magnetic run in fifty ended in another state."}, "notes": ["A learned potential took the relaxation's first steps, and DFT finished it. No distortion of lower symmetry was looked for, except any that an order of spins or orbitals brings, so the crystal may be unstable against one.", "The hull is built from a list of measured and predicted phases of these elements, in the same method. Most of those were relaxed by a learned potential and then loosely by DFT, which in a few left the potential's cell as it was.", "The energies of the metals with a U, and of O₂, F₂ and Cl₂, each have a shift that is fitted to measured formation enthalpies.", "In our tests on fluorides of Cr and Co, the method favoured the metal's higher valence by about 0.2 eV per metal atom, which bears on the energy above the hull.", "A label such as F1 counts that element's sites, in the structure's order.", "The formation energy is relative to bcc Rb, Ni's fitted energy, fcc Pd (ferromagnetic in r²SCAN, unlike the real metal; the moments lower that metal by about 10 meV per Pd atom) and F₂'s fitted energy.", "Our list of phases has no other structure of this formula, so none was compared.", "In our tests on five chlorides and bromides, the gap in r²SCAN with a U was up to 1.5 eV too narrow. We have tested no fluoride, whose gap may be several eV too narrow.", "r²SCAN+U can choose the wrong magnetic order, or give one to a crystal that really has none."], "caution": "Some of these results are doubtful; see the notes after them.", "structure": {"cell": {"a": 7.21, "c": 18.139}, "sites": [["Rb", "6c", 0, 0, 0.394], ["Ni", "9d", 0.5, 0, 0.5], ["Pd", "3a", 0, 0, 0], ["F", "18h", 0.1302, 0.8698, 0.9432], ["F", "18h", 0.1333, 0.8667, 0.1916]], "relaxed_in": "r²SCAN+U (U = 2.4 eV on Ni)", "before_relaxation": {"source": "a calculated one from the Alexandria database", "space_group": "R-3m", "cell": {"a": 7.277, "c": 18.458}, "sites": [["Rb", "6c", 0, 0, 0.3926], ["Ni", "9d", 0.5, 0, 0.5], ["Pd", "3a", 0, 0, 0], ["F", "18h", 0.1316, 0.8684, 0.9437], ["F", "18h", 0.1333, 0.8667, 0.192]]}}, "values": {"formation_energy_eV_per_atom": -2.276, "energy_above_hull_meV_per_atom": 56, "band_gap_eV": 0.84, "gap_is_direct": true, "least_direct_gap_eV": 0.84, "density_g_per_cm3": 4.16, "volume_Å3_per_atom": 15.12, "magnetic_order": "ferrimagnetic", "kind_of_order_is_decided_in_this_method": false, "net_moment_μB_per_formula_unit": 2.0, "dimensions_of_bonding": 3, "is_polar": false, "nearest_neighbours_Å": {"Pd–F": 1.93, "Ni–F": 1.96, "Rb–F": 2.9}, "neighbours": {"Rb": "9 F (3 at 2.90, 3 at 3.31 and 3 at 3.45 Å) [6 more F at 3.63 Å]", "Ni": "6 F (4 at 1.96 and 2 at 2.04 Å) [NiF₆ octahedron, angles 85 to 95°]", "Pd": "6 F at 1.93 Å [PdF₆ octahedron, angles 86 to 94°]", "F1": "1 Pd at 1.93 Å, 1 Ni at 2.04 Å (Pd–F–Ni 135°) and 1 Rb at 3.31 Å", "F2": "2 Ni at 1.96 Å (134° apart) and 2 Rb at 2.90 and 3.45 Å"}, "shortest_distances_of_other_pairs_Å": {"Ni–Ni": 3.6, "Ni–Pd": 3.67, "Rb–Rb": 3.85}, "lowest_mixture_of_other_formulas": [{"formula": "NiF2", "space_group": "P4_2/mnm", "share_of_atoms": 0.5, "formation_energy_eV_per_atom": -2.309, "structure_is_from": "the Materials Project"}, {"formula": "Rb2PdF6", "space_group": "Fm-3m", "share_of_atoms": 0.5, "formation_energy_eV_per_atom": -2.354, "structure_is_from": "the Materials Project"}], "energy_above_that_mixture_meV_per_atom": 56}, "notes_on_the_results": {"notes": ["Through its 6 F, Ni shares corners with 4 Ni (Ni–F–Ni 134°) and 2 Pd. Through its 6 F, Pd shares corners with 6 Ni. That count leaves out Rb.", "The magnetic order is undecided, since the lowest states are too close to rank with confidence.", "Occupations of the d shells' natural orbitals, out of 1 for each spin, with U = 2.4 eV on Ni: Ni, majority 1.00 × 3, 0.99, 0.98 and minority 1.00 × 2, 0.99, 0.13, 0.09.", "The band gap is direct, at the zone-boundary point k = (0, 0, 1.5). Both edges of the gap belong to the majority spin. The conduction bands are as low at the zone-boundary point k = (0.5, 0, 0.5), to within 0.01 eV. Here k is in the reciprocal axes of the conventional cell."]}, "run_times": {"relaxation_and_ground_state": ["The learned potential PET-OMat, first guess at the structure, which DFT may not use (18 atoms): 9 s on 4 vCPUs (Intel Xeon).", "r²SCAN+U single point, 7 runs (18 atoms): from 7 s (50 k-points, light settings) to 25 s (5×5×5 k-mesh, spin-polarised) on 4 vCPUs (Intel Xeon), summing to 1.9 min.", "r²SCAN+U single point, 9 runs (spin-polarised): from 8 s (36 atoms, 25 k-points, light settings) to 28 s (36 atoms, 32 k-points, light settings) on 16 vCPUs, summing to 2.5 min.", "r²SCAN+U search for the lowest filling of the orbitals (18 atoms, 2×2×2 k-mesh, spin-polarised, light settings): 54 s on 4 vCPUs (Intel Xeon).", "r²SCAN+U relaxation (18 atoms, 4×4×4 k-mesh, spin-polarised, 5 steps): 17 s on 16 vCPUs (Intel Xeon).", "r²SCAN+U single point with band energies, 3 runs (18 atoms, 150 k-points, spin-polarised): from 36 s (bands at 19 k-points) to 56 s (bands at 147 k-points) on 16 vCPUs (Intel Xeon), summing to 2.2 min.", "Together these used 92 vCPU-minutes."]}}